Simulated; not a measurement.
{"formula": "C12H9O3PSe", "space_group": "R3c", "property": "orbital make-up of the electronic states", "method": {"name": "r²SCAN+rVV10, with Löwdin's projections of the states", "program": "our DFT code", "known_error": "In our tests on 61 crystals, our DFT code and VASP agreed within 0.05 eV on a centre and 1 point on a share nine times in ten, but another choice of orbitals often changes a share by 10 to 60% of itself, and typically moves a centre by 0.1 eV, or by 0.3 for an early metal's d and 0.7 for a metal's p."}, "notes": ["Our DFT code projects the states on free atoms' orbitals, made orthogonal by Löwdin's method, and our own script averages over energy, so counts and shares are approximate.", "A shell's centre is the mean energy of the middle 80% of its filled states, over all its element's atoms, and its marks are the means around their 10% and 90% points. Its count includes its share of the bonds, so a formally empty shell has one too.", "Energies are from the valence-band top, and states are counted down to −12 eV. A shell may have gaps between its marks, so its centre is a mean and needn't be a level. Weight in a distant band can pull a mark far out, and the centre too.", "The shares of the highest filled and the lowest empty state are means over any states that are degenerate with them. Those within 0.3 eV can differ, since a flatter band nearby can outweigh that state.", "The rest of the states lies in shells that aren't named, such as most elements' outer s, or in no orbital, as between the atoms.", "These states are calculated without spin–orbit coupling, which would split Se 4p.", "The remaining notes are on the crystal's structure and ground state.", "In a crystal of molecules, the gap in r²SCAN+rVV10 was typically 35 to 45% narrower than by G₀W₀ in our tests."], "caution": "Some of these results are doubtful; see the notes after them.", "values": {"filled_shells": {"C 2p": {"electrons_per_atom": 2.8, "centre_eV": -4.91, "lower_mark_eV": -9.7, "upper_mark_eV": -0.8}, "H 1s": {"electrons_per_atom": 0.7, "centre_eV": -6.66, "lower_mark_eV": -9.9, "upper_mark_eV": -4.6}, "P 3p": {"electrons_per_atom": 2.4, "centre_eV": -6.12, "lower_mark_eV": -10.4, "upper_mark_eV": -3.5}, "O 2p": {"electrons_per_atom": 4.1, "centre_eV": -5.75, "lower_mark_eV": -9.8, "upper_mark_eV": -2.5}, "Se 4p": {"electrons_per_atom": 4.5, "centre_eV": -0.79, "lower_mark_eV": -4.1, "upper_mark_eV": 0.0}}, "shares_within_0.3_eV_of_the_valence_band_top_percent": {"Se 4p": 69, "C 2p": 25, "P 3p": 1, "O 2p": 1, "the rest": 3}, "shares_within_0.3_eV_of_the_conduction_band_bottom_percent": {"C 2p": 56, "Se 4p": 14, "O 2p": 10, "P 3p": 8, "the rest": 11}, "shares_of_the_highest_filled_state_percent": {"Se 4p": 66, "C 2p": 30, "P 3p": 1, "the rest": 3}, "shares_of_the_lowest_empty_state_percent": {"C 2p": 61, "Se 4p": 12, "O 2p": 11, "P 3p": 6, "the rest": 10}}, "structure": {"cell": {"a": 12.389, "c": 13.011}, "sites": [["C", "18b", -0.002, 0.1303, 0], ["C", "18b", 0.0217, 0.3951, 0.5966], ["C", "18b", 0.0647, 0.3357, 0.6578], ["C", "18b", 0.0796, 0.222, 0.9357], ["H", "18b", 0.0302, 0.2393, 0.6778], ["H", "18b", 0.0663, 0.2248, 0.398], ["H", "18b", 0.0832, 0.3973, 0.8866], ["P", "6a", 0, 0, 0.055], ["O", "18b", 0.1748, 0.4188, 0.7016], ["Se", "6a", 0, 0, 0.2177]], "relaxed_in": "r²SCAN+rVV10", "starting_structure": "a measured one from the Crystallography Open Database"}, "ground_state": {"method": "r²SCAN+rVV10", "program": "our DFT code", "energy_above_hull_meV_per_atom": 379, "magnetic_order": "none"}, "notes_on_the_results": {"notes": ["What a shell has below the lowest energy that is counted, as in the 2s bands of N, O and F, is left out, so its count can be short. That limit may run through a band here, so the marks and centres of P 3p may depend on it.", "The remaining notes are on the crystal's structure and ground state.", "Its volume ends 8% smaller than in the measured structure from which it began. The calculation leaves out thermal and zero-point expansion."]}, "run_times": {"this_property": ["Our DFT code, r²SCAN+rVV10 single point with density of states (52 atoms, 3×3×3 k-mesh, 7×7×7 k-mesh for the density of states): 59 s on 16 vCPUs (AMD EPYC)."]}}